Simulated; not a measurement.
{"molecule": "Ti(SiMe3)(OMe)3", "what": "How trimethoxo(trimethylsilyl)titanium ionises, takes up an electron and breaks into ions, in the gas", "formula": "C6H18O3SiTi", "ligands": {"SiMe3": "trimethylsilyl", "OMe": "methoxo"}, "about": "Each species is calculated as one molecule in vacuum, in its lowest form found. Molecules are chosen to fill series, and some have never been made.", "series": ["The ions of M(SiMe3)(OMe)3, in the gas", "The ions of Ti(OMe)3X, in the gas", "Ions by the loss of SiMe3 from M(SiMe3)(OMe)3, in the gas", "Ions by the loss of X from Ti(OMe)3X, in the gas", "Ions by the loss of OMe from M(SiMe3)(OMe)3, in the gas", "Ions by the loss of OMe from Ti(OMe)3X, in the gas"], "method": {"program": "PySCF 2.15.1, with density fitting. Our own code converges most of its orbitals, by direct minimisation, moves the atoms, and does some of its sums in a faster order.", "structures": "Relaxed in ωB97X-D3(BJ) and def2-TZVP (def2-SVP on C and H past 12 atoms), with core potentials beyond Kr, and with diffuse s and p functions for an anion. Differences of its forces gave the harmonic vibrations. Hirshfeld's charges and spins rest on spherical, spin-restricted Hartree–Fock atoms in their ground configurations, with fractional fillings.", "search": "A neutral's shapes, conformers and spins were searched with the learned potential OrbMol-v2, and then with DFT. Each ion was relaxed in its likely spins, first in def2-SVP, from the neutral's structure, from forms that the potential proposed and, with up to 8 atoms, from stretched and bent ones. It's the lowest form that any start reached, even if its bonds changed. Other isomers weren't searched for, and may lie lower.", "energies": "Differences of single points on those structures, with all electrons and scalar relativity (X2C), in x2c-TZVPPall with diffuse s, p and d functions (on H, x2c-TZVPall with a diffuse s). Each electronic state is the lowest found in ωB97X-D3(BJ), and the other methods start from it. Open shells are unrestricted, and so is a singlet where that was found to lower it. The main method is ωB97M-V, whose VV10 term is added after convergence, and B2GP-PLYP is a double hybrid. Each species has the spin that is lowest in ωB97M-V, unless all three other functionals put another lower. PBE0, and r²SCAN more so, tend to spread a hole or an extra electron too widely, which makes such ions too stable. An anion counts only if it holds its electron, in ωB97M-V and at its own structure, since the energy of one that doesn't depends on the basis.", "shared_terms": "Every method's value includes the same spin–orbit shift, from two-component X2C with Boettger's screening, in a split-valence basis, with 30% exact and 70% non-collinear Slater exchange, whose spin part is scaled where a transition metal's spin would otherwise change. In tests that scaling itself lowered a state by up to 0.14 eV (2% of an ionisation energy), and which states had it isn't recorded. The shift can also miss much of a degenerate level's lowering, which matters most in small radicals of heavy metals. Adiabatic values and thresholds are for 0 K, with the same unscaled zero-point energies. Vertical ones have none. An affinity is positive where the anion lies below the neutral.", "neutrals_whose_search_was_refined_in_PBE0-D3(BJ)_in_dft": ["Ti(SiMe3)(OMe)3", "Ti(OMe)3", "SiMe3", "OCH3"]}, "checks_against_measurements": ["On 24 measured vertical ionisation energies of transition metals' compounds (d⁰ and d¹⁰ halides and oxides, metallocenes and two carbonyls), ωB97M-V is off by a mean of 0.22 eV (2.3%), which passes the limit of 5% that was set beforehand, as do its trends. It had no case like this one, so this counts as unchecked.", "On 23 measured adiabatic ionisation energies of transition metals' compounds (small oxides, carbonyls, Cp compounds and three monofluorides), ωB97M-V is off by a mean of 0.22 eV (2.9%), which passes the limit of 5% that was set beforehand, as do its trends. It had no case like this one, so this counts as unchecked.", "On 36 measured adiabatic electron affinities of transition metals' compounds (mostly oxides and carbonyls, with only two halides), ωB97M-V is off by a mean of 0.20 eV (9.8%), which passes the limit of 12% that was set beforehand, as do its trends. It had no case like this one, so this counts as unchecked.", "On 14 measured vertical detachment energies (two thirds of them of metal halides' closed-shell anions), ωB97M-V is off by a mean of 0.13 eV (2.7%), but that is too few to judge. It gave no value for 1 more. Its mean signed error is -2.0%, and its largest is 0.22 eV. Its differences between related molecules are 17% off, and 5 of the 5 that are clearly not zero have the right sign. The other methods' mean errors are PBE0-D3(BJ) 11.1% on 14, r²SCAN-D4 15.0% on 14, B2GP-PLYP-D3(BJ) 5.4% on 14, CCSD(T) 1.2% on 14.", "On 16 measured thresholds of dissociative ionisation (of halomethanes, three hydrides and three carbonyls), ωB97M-V is off by a mean of 0.25 eV (2.1%), which passes the limit of 3% that was set beforehand, as do its trends. It had no case like this one, so this counts as unchecked.", "Vertical affinities and the other thresholds have no check of their own."], "check_of_the_search": "120 of these molecules, of up to 25 atoms, were drawn at random and calculated again from other starts, with twice the search. Of 63 main-group ones, 59 kept their ionisation energies and adiabatic affinity within 0.05 eV (about 0.5% of an ionisation energy), and in 1 a value changed by over 0.2 eV or only one search found the ion. Of 57 with a transition metal, 54 kept their ionisation energies and adiabatic affinity within 0.05 eV (about 0.5% of an ionisation energy), and in none a value changed by over 0.2 eV or only one search found the ion.", "check_in_a_second_code": "Psi4 1.11 repeated ωB97M-V's single points for 56 small molecules drawn at random, from its own first guess and with no search for the electronic state. Of 99 adiabatic ionisation energies and affinities, 88 agree within 0.02 eV (about 0.2% of an ionisation energy, or 1% of an affinity), and 9 differ by over 0.1 eV. In 8 of those Psi4's total energies are the higher, as they would be if it stopped in a higher state. The median difference is 0.3 meV. ", "doubts": ["For 53 smaller compounds of Ti(IV), ωB97M-V's adiabatic affinities were a median 0.24 eV (14%) above CCSD(T)'s, its covalent bond energies 0.31 eV (8%) below, and its thresholds of attachment 0.37 eV (15%) below. The double hybrid's medians were within about 0.1 eV."], "ionisation": {"vertical_ionisation_energy": {"eV": {"ωB97M-V": 7.65, "PBE0-D3(BJ)": 7.38, "r²SCAN-D4": 7.19, "B2GP-PLYP-D3(BJ)": 7.45}, "agreement": "They agree on its sign, and span 0.46 eV (6% of ωB97M-V's).", "of_which_eV": {"spin–orbit": 0.0}}, "adiabatic_ionisation_energy": {"the_ion_is": "rearranged", "eV": {"ωB97M-V": 5.22, "PBE0-D3(BJ)": 5.42, "r²SCAN-D4": 5.59, "B2GP-PLYP-D3(BJ)": 5.44}, "agreement": "They agree on its sign, and span 0.37 eV (7% of ωB97M-V's).", "of_which_eV": {"zero-point": 0.07, "spin–orbit": 0.0}}, "the_ion's_relaxation_from_the_neutral's_structure_in_ωB97M-V_eV": -2.5, "the_orbital_that_is_emptied_in_ωB97M-V": {"percent_on": {"Si 3p": 35, "Ti 3d": 33, "C 2p": 9, "Ti 4s": 8, "H 1s": 6, "beyond the free atoms' filled and partly filled shells": 4}, "rms_radius_Å": 1.8, "without_that_electron_it_is_a": "doublet"}, "notes": ["Ti(SiMe3)(OMe)3⁺ has 1 new Si–O contact at a bonding distance (1.71 Å).", "A spectrum is unlikely to show the adiabatic value, since that form is so unlike the neutral, and a barrier may lie between them.", "In the search's def2-SVP, the lowest form with the neutral's bonds is a doublet 1.8 eV higher, which may not be a minimum."]}, "attachment": {"adiabatic_electron_affinity": {"eV": {"ωB97M-V": 0.73, "PBE0-D3(BJ)": 0.6, "r²SCAN-D4": 0.42, "B2GP-PLYP-D3(BJ)": 0.37}, "agreement": "They agree on its sign, and span 0.36 eV (49% of ωB97M-V's).", "of_which_eV": {"zero-point": 0.11, "spin–orbit": 0.0}}, "anion's_vertical_detachment_energy": {"eV": {"ωB97M-V": 1.61, "PBE0-D3(BJ)": 1.43, "r²SCAN-D4": 1.13, "B2GP-PLYP-D3(BJ)": 1.24}, "agreement": "They agree on its sign, and span 0.48 eV (30% of ωB97M-V's).", "of_which_eV": {"spin–orbit": 0.0}}, "the_extra_electron's_orbital_in_the_relaxed_anion_in_ωB97M-V": {"percent_on": {"Ti 3d": 84, "O 2p": 5, "beyond the free atoms' filled and partly filled shells": 8}, "rms_radius_Å": 1.2, "without_that_electron_it_is_a": "singlet"}, "notes": ["At the neutral's structure, Ti(SiMe3)(OMe)3⁻ isn't bound in these calculations, so no vertical affinity is given."]}, "breaking": {"a_threshold_is": "The least energy that an electron has to bring, for two parts at rest in their lowest forms. An ion can appear later than that, since no barrier or rate of breaking is calculated, and attachment happens only at the molecule's resonances, which aren't calculated either. A negative threshold means that the step gives out energy. To break a bond into neutrals or an ion pair, an electron usually has to excite the molecule first, which can take several eV more than the energy given. Only the breaks that are listed were calculated, and another, such as one within a ligand or the loss of H2 or HX, may need less.", "breaks": [{"parts": [{"species": "Ti(OMe)3", "name": "trimethoxotitanium", "spins": {"Ti(OMe)3": "doublet", "Ti(OMe)3⁺": "singlet", "Ti(OMe)3⁻": "singlet"}, "in_ωB97M-V_eV": {"adiabatic ionisation energy": 6.77, "adiabatic electron affinity": 0.06}}, {"species": "SiMe3", "name": "trimethylsilyl radical", "spins": {"SiMe3": "doublet", "SiMe3⁺": "singlet", "SiMe3⁻": "singlet"}, "in_ωB97M-V_eV": {"adiabatic ionisation energy": 6.05, "adiabatic electron affinity": 0.92}}], "thresholds": [{"bond dissociation energy at 0 K": "Ti(SiMe3)(OMe)3 → Ti(OMe)3 + SiMe3", "eV": {"ωB97M-V": 1.99, "PBE0-D3(BJ)": 1.95, "r²SCAN-D4": 2.01, "B2GP-PLYP-D3(BJ)": 2.18}, "agreement": "They agree on its sign, and span 0.23 eV (12% of ωB97M-V's).", "of_which_eV": {"zero-point": -0.07, "spin–orbit": 0.0}}, {"dissociative ionisation": "e⁻ + Ti(SiMe3)(OMe)3 → Ti(OMe)3⁺ + SiMe3 + 2 e⁻", "eV": {"ωB97M-V": 8.75, "PBE0-D3(BJ)": 8.58, "r²SCAN-D4": 8.41, "B2GP-PLYP-D3(BJ)": 8.6}, "agreement": "They agree on its sign, and span 0.34 eV (4% of ωB97M-V's).", "of_which_eV": {"zero-point": -0.01, "spin–orbit": 0.0}, "dissociation_energy_of_Ti(SiMe3)(OMe)3⁺_into_these_in_ωB97M-V_eV": 3.53}, {"dissociative ionisation": "e⁻ + Ti(SiMe3)(OMe)3 → Ti(OMe)3 + SiMe3⁺ + 2 e⁻", "eV": {"ωB97M-V": 8.03, "PBE0-D3(BJ)": 8.19, "r²SCAN-D4": 8.3, "B2GP-PLYP-D3(BJ)": 8.34}, "agreement": "They agree on its sign, and span 0.31 eV (4% of ωB97M-V's).", "of_which_eV": {"zero-point": -0.09, "spin–orbit": 0.0}, "dissociation_energy_of_Ti(SiMe3)(OMe)3⁺_into_these_in_ωB97M-V_eV": 2.81}, {"dissociative attachment": "e⁻ + Ti(SiMe3)(OMe)3 → Ti(OMe)3⁻ + SiMe3", "eV": {"ωB97M-V": 1.93, "PBE0-D3(BJ)": 2.04, "r²SCAN-D4": 2.05, "B2GP-PLYP-D3(BJ)": 2.21}, "agreement": "They agree on its sign, and span 0.28 eV (15% of ωB97M-V's).", "of_which_eV": {"zero-point": -0.14, "spin–orbit": 0.0}, "dissociation_energy_of_Ti(SiMe3)(OMe)3⁻_into_these_in_ωB97M-V_eV": 2.66}, {"dissociative attachment": "e⁻ + Ti(SiMe3)(OMe)3 → Ti(OMe)3 + SiMe3⁻", "eV": {"ωB97M-V": 1.06, "PBE0-D3(BJ)": 1.23, "r²SCAN-D4": 1.32, "B2GP-PLYP-D3(BJ)": 1.4}, "agreement": "They agree on its sign, and span 0.34 eV (32% of ωB97M-V's).", "of_which_eV": {"zero-point": -0.13, "spin–orbit": 0.0}, "dissociation_energy_of_Ti(SiMe3)(OMe)3⁻_into_these_in_ωB97M-V_eV": 1.8}, {"ion pair": "e⁻ + Ti(SiMe3)(OMe)3 → Ti(OMe)3⁺ + SiMe3⁻ + e⁻", "eV": {"ωB97M-V": 7.83, "PBE0-D3(BJ)": 7.87, "r²SCAN-D4": 7.73, "B2GP-PLYP-D3(BJ)": 7.83}, "agreement": "They agree on its sign, and span 0.14 eV (2% of ωB97M-V's).", "of_which_eV": {"zero-point": -0.07, "spin–orbit": 0.0}}]}, {"parts": [{"species": "Ti(SiMe3)(OMe)2", "name": "dimethoxo(trimethylsilyl)titanium", "spins": {"Ti(SiMe3)(OMe)2": "doublet", "Ti(SiMe3)(OMe)2⁺": "singlet", "Ti(SiMe3)(OMe)2⁻": "triplet"}, "in_ωB97M-V_eV": {"adiabatic ionisation energy, to Ti(SiMe3)(OMe)2⁺ (rearranged)": 5.97, "adiabatic electron affinity": 0.75}, "notes": ["Ti(SiMe3)(OMe)2⁺ has 1 new Ti–C contact at a bonding distance (2.23 Å).", "In the search's def2-SVP, the lowest form with the neutral's bonds is a triplet 0.9 eV higher, which may not be a minimum."]}, {"species": "OCH3", "name": "methoxy radical", "spins": {"OCH3": "doublet", "OCH3⁺": "singlet", "OCH3⁻": "singlet"}, "in_ωB97M-V_eV": {"adiabatic ionisation energy, to OCH3⁺ (rearranged)": 7.17, "adiabatic electron affinity": 1.46}, "notes": ["OCH3⁺ has 1 stretched or broken C–H bond (1.89 Å) and 1 new O–H contact at a bonding distance (0.98 Å).", "In the search's def2-SVP, the lowest form with the neutral's bonds is a triplet 3.5 eV higher, which may not be a minimum."]}], "thresholds": [{"bond dissociation energy at 0 K": "Ti(SiMe3)(OMe)3 → Ti(SiMe3)(OMe)2 + OCH3", "eV": {"ωB97M-V": 4.33, "PBE0-D3(BJ)": 4.32, "r²SCAN-D4": 4.53, "B2GP-PLYP-D3(BJ)": 4.67}, "agreement": "They agree on its sign, and span 0.35 eV (8% of ωB97M-V's).", "of_which_eV": {"zero-point": -0.16, "spin–orbit": 0.0}}, {"dissociative ionisation": "e⁻ + Ti(SiMe3)(OMe)3 → Ti(SiMe3)(OMe)2⁺ (rearranged) + OCH3 + 2 e⁻", "eV": {"ωB97M-V": 10.3, "PBE0-D3(BJ)": 10.18, "r²SCAN-D4": 10.15, "B2GP-PLYP-D3(BJ)": 10.35}, "agreement": "They agree on its sign, and span 0.20 eV (2% of ωB97M-V's).", "of_which_eV": {"zero-point": -0.13, "spin–orbit": 0.0}, "dissociation_energy_of_Ti(SiMe3)(OMe)3⁺_into_these_in_ωB97M-V_eV": 5.08}, {"dissociative ionisation": "e⁻ + Ti(SiMe3)(OMe)3 → Ti(SiMe3)(OMe)2 + OCH3⁺ (rearranged) + 2 e⁻", "eV": {"ωB97M-V": 11.51, "PBE0-D3(BJ)": 11.68, "r²SCAN-D4": 11.97, "B2GP-PLYP-D3(BJ)": 11.85}, "agreement": "They agree on its sign, and span 0.46 eV (4% of ωB97M-V's).", "of_which_eV": {"zero-point": -0.05, "spin–orbit": 0.0}, "dissociation_energy_of_Ti(SiMe3)(OMe)3⁺_into_these_in_ωB97M-V_eV": 6.28}, {"dissociative attachment": "e⁻ + Ti(SiMe3)(OMe)3 → Ti(SiMe3)(OMe)2⁻ + OCH3", "eV": {"ωB97M-V": 3.58, "PBE0-D3(BJ)": 3.6, "r²SCAN-D4": 3.84, "B2GP-PLYP-D3(BJ)": 4.1}, "agreement": "They agree on its sign, and span 0.52 eV (15% of ωB97M-V's).", "of_which_eV": {"zero-point": -0.25, "spin–orbit": 0.0}, "dissociation_energy_of_Ti(SiMe3)(OMe)3⁻_into_these_in_ωB97M-V_eV": 4.31}, {"dissociative attachment": "e⁻ + Ti(SiMe3)(OMe)3 → Ti(SiMe3)(OMe)2 + OCH3⁻", "eV": {"ωB97M-V": 2.87, "PBE0-D3(BJ)": 2.94, "r²SCAN-D4": 3.15, "B2GP-PLYP-D3(BJ)": 3.17}, "agreement": "They agree on its sign, and span 0.30 eV (10% of ωB97M-V's).", "of_which_eV": {"zero-point": -0.19, "spin–orbit": 0.0}, "dissociation_energy_of_Ti(SiMe3)(OMe)3⁻_into_these_in_ωB97M-V_eV": 3.6}, {"ion pair": "e⁻ + Ti(SiMe3)(OMe)3 → Ti(SiMe3)(OMe)2⁺ (rearranged) + OCH3⁻ + e⁻", "eV": {"ωB97M-V": 8.84, "PBE0-D3(BJ)": 8.81, "r²SCAN-D4": 8.76, "B2GP-PLYP-D3(BJ)": 8.85}, "agreement": "They agree on its sign, and span 0.09 eV (1% of ωB97M-V's).", "of_which_eV": {"zero-point": -0.16, "spin–orbit": 0.0}}]}], "notes": ["In ωB97M-V the lowest dissociative ionisation here is e⁻ + Ti(SiMe3)(OMe)3 → Ti(OMe)3 + SiMe3⁺ + 2 e⁻, at 8.03 eV. It's the lowest in the other methods too.", "In ωB97M-V the lowest dissociative attachment here is e⁻ + Ti(SiMe3)(OMe)3 → Ti(OMe)3 + SiMe3⁻, at 1.06 eV. It's the lowest in the other methods too."]}, "structures": [{"species": "Ti(SiMe3)(OMe)3", "spin": "singlet", "in_ωB97X-D3(BJ)": {"parts": [{"part": "Ti", "count": 1, "Hirshfeld_charge_e": 0.5}, {"part": "SiMe3", "count": 1, "distances_Å": {"Ti–Si": 2.518}, "Hirshfeld_charge_e": -0.04}, {"part": "OMe", "count": 3, "distances_Å": {"Ti–O": 1.787}, "Hirshfeld_charge_e": -0.15}], "angles_degrees": {"O–Ti–O": [118], "O–Ti–Si": [98]}, "zero_point_energy_eV": 6.461, "atoms_Å": "Ti 0.000 0.000 0.000; C 2.585 1.015 -2.340; Si 0.827 1.489 -1.855; C -0.286 1.319 -3.367; C 0.817 3.290 -1.298; H 3.267 1.108 -1.480; H 2.966 1.660 -3.149; H 2.628 -0.029 -2.690; H -0.302 0.277 -3.726; H -1.322 1.607 -3.128; H 0.062 1.959 -4.195; H -0.199 3.606 -1.012; H 1.471 3.436 -0.423; H 1.169 3.960 -2.100; C 1.688 1.331 2.236; O 1.186 0.473 1.250; H 2.567 1.877 1.851; H 0.928 2.069 2.548; H 2.000 0.752 3.122; C -2.981 0.837 -0.285; O -1.653 0.664 0.121; H -3.099 1.811 -0.792; H -3.293 0.040 -0.982; H -3.653 0.819 0.591; C 0.962 -2.668 -1.277; O 0.223 -1.570 -0.821; H 1.139 -2.582 -2.363; H 1.940 -2.730 -0.768; H 0.409 -3.604 -1.089"}}, {"species": "Ti(SiMe3)(OMe)3⁺", "spin": "doublet", "⟨S²⟩_in_ωB97M-V": 0.75, "starts_relaxed": {"by the learned potential": 36, "by DFT": 3}, "in_ωB97X-D3(BJ)": {"parts": [{"part": "Ti", "count": 1, "Hirshfeld_charge_e": 0.6, "Hirshfeld_spin": 0.93}, {"part": "SiMe3", "count": 1, "distances_Å": {"Ti–Si": 3.02}, "Hirshfeld_charge_e": 0.56, "Hirshfeld_spin": 0.04}, {"part": "OMe", "count": 1, "distances_Å": {"Ti–O": 2.06}, "Hirshfeld_charge_e": 0.05, "Hirshfeld_spin": 0.03}, {"part": "OMe", "count": 2, "distances_Å": {"Ti–O": 1.769}, "Hirshfeld_charge_e": -0.11, "Hirshfeld_spin": 0.0}], "angles_degrees": {"O–Ti–O": [111, 129], "O–Ti–Si": [33, 115, 116]}, "zero_point_energy_eV": 6.532, "atoms_Å": "Ti 0.000 0.000 0.000; C 3.909 1.729 -0.508; Si 2.128 2.129 -0.242; C 1.044 1.553 -1.669; C 1.786 3.878 0.236; H 4.513 1.979 0.377; H 4.305 2.321 -1.349; H 4.057 0.664 -0.741; H 1.201 0.497 -1.973; H -0.037 1.772 -1.549; H 1.318 2.120 -2.571; H 0.716 4.046 0.432; H 2.353 4.165 1.136; H 2.095 4.558 -0.574; C 1.894 1.058 2.325; O 1.479 1.079 0.945; H 2.978 0.878 2.381; H 1.640 2.015 2.802; H 1.363 0.241 2.831; C -2.933 0.900 0.814; O -1.598 0.603 0.460; H -3.392 1.528 0.034; H -3.513 -0.030 0.913; H -2.952 1.443 1.771; C 0.767 -3.037 -0.509; O 0.530 -1.660 -0.302; H 1.047 -3.211 -1.559; H 1.587 -3.375 0.144; H -0.141 -3.615 -0.278"}}, {"species": "Ti(SiMe3)(OMe)3⁻", "spin": "doublet", "⟨S²⟩_in_ωB97M-V": 0.75, "starts_relaxed": {"by the learned potential": 36, "by DFT": 3}, "in_ωB97X-D3(BJ)": {"parts": [{"part": "Ti", "count": 1, "Hirshfeld_charge_e": 0.39, "Hirshfeld_spin": 0.89}, {"part": "SiMe3", "count": 1, "distances_Å": {"Ti–Si": 2.617}, "Hirshfeld_charge_e": -0.39, "Hirshfeld_spin": 0.04}, {"part": "OMe", "count": 2, "distances_Å": {"Ti–O": 1.885}, "Hirshfeld_charge_e": -0.32, "Hirshfeld_spin": 0.01}, {"part": "OMe", "count": 1, "distances_Å": {"Ti–O": 1.917}, "Hirshfeld_charge_e": -0.37, "Hirshfeld_spin": 0.05}], "angles_degrees": {"O–Ti–O": [108, 109, 123], "O–Ti–Si": [104, 105, 106]}, "zero_point_energy_eV": 6.355, "atoms_Å": "Ti 0.000 0.000 0.000; C 2.496 1.900 -2.299; Si 0.721 1.956 -1.583; C -0.360 2.132 -3.156; C 0.642 3.702 -0.797; H 3.245 1.907 -1.488; H 2.702 2.761 -2.963; H 2.652 0.975 -2.880; H -0.312 1.214 -3.767; H -1.418 2.297 -2.893; H -0.028 2.978 -3.787; H -0.373 3.931 -0.431; H 1.325 3.771 0.067; H 0.929 4.488 -1.521; C 0.880 1.318 2.477; O 0.979 0.248 1.591; H 0.832 0.963 3.528; H 1.757 1.995 2.399; H -0.025 1.937 2.301; C -2.722 1.317 -0.141; O -1.856 0.343 0.334; H -2.224 2.295 -0.308; H -3.189 1.030 -1.110; H -3.556 1.496 0.573; C -0.604 -1.833 -2.206; O 0.139 -1.552 -1.062; H 0.005 -1.718 -3.128; H -0.981 -2.877 -2.191; H -1.489 -1.171 -2.316"}}], "run_times": ["ωB97X-D3(BJ) relaxations of a neutral species, with its vibrations, and its single points in four functionals and with spin–orbit coupling, and its ions at that structure, its Hartree–Fock orbitals and its dipole in small fields, in PySCF (29 atoms): 1,611 s on 16 vCPUs (AMD EPYC).", "search over the ions' shapes, conformers and spins, with the learned potential OrbMol-v2, 5 runs (5 to 29 atoms): 34 to 268 s each on 4 vCPUs (AMD EPYC).", "ωB97X-D3(BJ) relaxations of a cation, with its vibrations, and its single points in four functionals and with spin–orbit coupling, in PySCF (29 atoms): 3,191 s on 16 vCPUs (Intel Xeon).", "ωB97X-D3(BJ) relaxations of an anion, with its vibrations, and its single points in four functionals and with spin–orbit coupling, in PySCF (29 atoms): 4,410 s on 16 vCPUs (AMD EPYC).", "ωB97X-D3(BJ) relaxations of a neutral species, with its vibrations, and its single points in four functionals and with spin–orbit coupling, and its ions at that structure, its Hartree–Fock orbitals and its dipole in small fields, in PySCF, 2 runs (16 to 24 atoms): 1,446 to 3,200 s each on 8 vCPUs (AMD EPYC).", "ωB97X-D3(BJ) relaxations of a cation, with its vibrations, and its single points in four functionals and with spin–orbit coupling, in PySCF, 2 runs (16 to 24 atoms): 727 to 2,955 s each on 8 vCPUs (AMD EPYC, Intel Xeon).", "ωB97X-D3(BJ) relaxations of an anion, with its vibrations, and its single points in four functionals and with spin–orbit coupling, in PySCF, 2 runs (16 to 24 atoms): 1,359 to 4,307 s each on 8 vCPUs (AMD EPYC).", "ωB97X-D3(BJ) relaxations of a neutral species, with its vibrations, and its single points in four functionals and with spin–orbit coupling, and its ions at that structure, its Hartree–Fock orbitals and its dipole in small fields, in PySCF, 2 runs (5 to 13 atoms): 64 to 498 s each on 4 vCPUs (AMD EPYC).", "ωB97X-D3(BJ) relaxations of a cation, with its vibrations, and its single points in four functionals and with spin–orbit coupling, in PySCF, 2 runs (5 to 13 atoms): 71 to 216 s each on 4 vCPUs (AMD EPYC).", "ωB97X-D3(BJ) relaxations of an anion, with its vibrations, and its single points in four functionals and with spin–orbit coupling, in PySCF, 2 runs (5 to 13 atoms): 70 to 260 s each on 4 vCPUs (AMD EPYC).", "search over shapes, conformers and spins, with the learned potential OrbMol-v2 (24 atoms): 50 s on 4 vCPUs (Intel Xeon)."]}